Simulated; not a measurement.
{"step": "NH3* + Br* → NH2* + HBr*", "face": "tetragonal MoSi₂(112)", "about": "Part of a network of reactions for the thermal atomic layer deposition of MoSi2 on itself. The slab was cut from the crystal at rev-vdW-DF2's lattice (a = 3.215, c = 7.867 Å), and is 8.3 Å thick, with its lowest 57% of atoms held and Si outermost. In rev-vdW-DF2 it had the lowest surface energy of 19 endings of 9 low-index faces that aren't polar, each in its smallest cell, at chemical potentials midway between those of the film's equilibria with its two neighbouring solids. In rev-vdW-DF2's tests of this slab with Cl, CO and an adatom, a finer k-mesh than the energies' moved an energy of adsorption by up to 0.02 eV (1.8%), a wider cell (where the site was the same) by 0.03 eV (2.3%), and more held layers by 0.09 eV (7.4%), where the percentages are of those energies' mean size. Its outer atoms shift off their symmetric places, in patterns that lie within 0.02 eV a cell of one another. The film is taken to be this form of the crystal, though it may grow in another, or be amorphous.", "method": "Plane-wave PAW DFT in our DFT code. rev-vdW-DF2 made the structures and vibrations, from starts that learned potentials proposed, and r²SCAN+rVV10, optB88-vdW and RPBE are single points on those structures. optB88-vdW is close kin to rev-vdW-DF2, so their agreement shows little, and RPBE has no dispersion, so it binds large fragments too weakly. A star marks what is adsorbed. Each fragment is alone in its cell on a clean face, where a film that grows is crowded and rough. Energies are electronic, with no zero-point energy unless they say so. The slab is Mo24Si60, with its lowest 48 atoms held, in a cell of 1.24 nm² by 25 Å, with a dipole correction. Its k-mesh is 2×2 shifted for structures and 3×3 for energies, which are extrapolated from a Gaussian smearing of 0.2 eV. Each energy had a search for lower electronic states. rev-vdW-DF2's also tested for a magnet, and the other methods have spin only where it found one. Wavenumbers are with the slab held still, so by the reduced mass the stretch of a bond to one of its atoms is too low, by up to about half where that atom is much the lighter. Reactants and products are each at their lowest found, and apart, from runs that aren't among those timed here. Atoms count as bonded within 1.22 times the sum of their covalent radii plus 0.1 Å, and hollows of different stacking aren't told apart.", "search": "The learned potential PET-MAD began 18 scans and 40 guesses with the bonds half made, and refined the lowest, which it also tried at 24 other places. Another learned potential climbed from 32 copies of the lowest tops. DFT tried 4 of the lowest paths, and a lower one may exist. Moves between sites and conformers are taken to be faster than the step. One calculator jumped between all these structures, which is the likely cause of any warning on its trajectory's energy.", "known_errors": ["Against 15 barriers of small molecules on Ru, Rh, Ir and NiAl, derived from measurements (three are those of functionals that match molecular beams, one of them RPBE), the mean absolute error was 0.41 eV (46% of the mean size) in rev-vdW-DF2, 0.50 (55%) in r²SCAN+rVV10, 0.35 (39%) in optB88-vdW and 0.16 (18%) in RPBE. On average rev-vdW-DF2 put the 7 from the gas 0.56 eV (77%) too low, the 5 splittings on the surface 0.29 eV (31%) too low and the 3 recombinations 0.28 eV (22%) too high. In rev-vdW-DF2, 29 differences between them of over 0.2 eV (0.87 on average) were 58% off, and 86% had the right sign. So rev-vdW-DF2 missed our pass mark (0.2 eV and 25%, with differences under 50% off and 85% right in sign). RPBE met it. Trends between faces are barely tested. No measured case had a halogen, a precursor or a large ligand, or was on Mo or a silicide.", "A random 162 steps were searched again on PET-MAD alone, about three times as hard and from another seed. In rev-vdW-DF2 its top was over 0.1 eV lower (about 14% of a typical barrier) in 24, and that much higher in 11. Only 10 of the lower ones were converged saddles that lead to the products, and those were at most 0.5 eV lower.", "As a test of the program alone, VASP made r²SCAN+rVV10 single points on the same structures for 1099 steps of smaller fragments without spin. Its barriers differed from our DFT code's by a mean 0.004 eV (0.6% of their mean size), and by at most 0.03."], "outcome": "The top is a saddle that was converged on DFT's forces, with a negative curvature along its mode. DFT relaxations from its two sides gave the structures before and after it. Those could stop at 0.05 eV/Å, so either may be a shelf and no true minimum.", "top_above_the_reactants_eV": {"rev-vdW-DF2": 1.25, "r²SCAN+rVV10": 1.38, "optB88-vdW": 1.19, "RPBE": 1.24, "range": "0.19 eV, 15% of their mean size (0.19 eV without RPBE)"}, "reaction_energy_eV": {"rev-vdW-DF2": 1.2, "r²SCAN+rVV10": 1.34, "optB88-vdW": 1.16, "RPBE": 1.22, "range": "0.18 eV, 15% of their mean size (0.18 eV without RPBE)", "signs": "agree"}, "rates": {"about": "By transition-state theory, at kT/h over the highest in free energy of the top and the two sides, with no tunnelling, diffusion or count of equivalent paths. Where two fragments meet, a constant is per site, and is to be multiplied by both coverages. The adsorbate's atoms vibrate harmonically on a rigid slab, with imaginary modes and those under 50 cm⁻¹ raised to that, which understates the entropy of what is loosely bound.", "°C": [200, 300, 400], "forward": {"rev-vdW-DF2_zero_point_change_to_the_top_eV": -0.19, "rev-vdW-DF2_prefactor_over_the_top_at_300_°C_per_s": "1.8e+13", "log10_rate_constant_per_s": {"rev-vdW-DF2": [1.9, 4.0, 5.5], "r²SCAN+rVV10": [0.5, 2.8, 4.4], "optB88-vdW": [2.5, 4.5, 5.9], "RPBE": [2.0, 4.1, 5.5], "range": [2.0, 1.7, 1.5], "range_without_RPBE": [2.0, 1.7, 1.5]}}, "backward": {"rev-vdW-DF2_zero_point_change_to_the_top_eV": 0.01, "rev-vdW-DF2_prefactor_over_the_top_at_300_°C_per_s": "4.3e+12", "log10_rate_constant_per_s": {"rev-vdW-DF2": [12.1, 12.2, 12.3], "r²SCAN+rVV10": [12.1, 12.2, 12.3], "optB88-vdW": [12.1, 12.2, 12.3], "RPBE": [12.3, 12.4, 12.4], "range": [0.2, 0.2, 0.1], "range_without_RPBE": [0.0, 0.0, 0.0]}}}, "in_rev-vdW-DF2": {"apart": {"NH3*": "N to 1 Si", "Br*": "Br to 1 Si", "HBr*": "no bond to the slab", "NH2*": "N to 1 Si"}, "along_the_path": {"before": {"eV_against_the_top_on_the_structures_mesh": -1.4, "parting_N1–H3_Å": 1.04, "forming_H3–Br5_Å": 2.74, "bonded": "N to 1 Si; Br to 1 Si"}, "top": {"eV_against_the_top_on_the_structures_mesh": 0.0, "parting_N1–H3_Å": 2.82, "forming_H3–Br5_Å": 1.44, "bonded": "N to 1 Si"}, "after": {"eV_against_the_top_on_the_structures_mesh": -0.07, "parting_N1–H3_Å": 4.0, "forming_H3–Br5_Å": 1.47, "bonded": "N to 1 Si"}}, "at_the_top": {"bonds_to_the_slab_Å": {"N1–Si(s)": [1.72]}, "own_bonds_Å": {"N1–H2": 1.02, "N1–H4": 1.02, "H3–Br5": 1.44}, "bader_charge_e": -0.76, "bader_charges_e": {"N1": -1.5, "H2": 0.38, "H3": 0.14, "H4": 0.39, "Br5": -0.16}, "work_function_eV": {"clean": 4.58, "with_it": 4.43}, "largest_move_of_a_slab_atom_Å": 0.17, "wavenumbers_cm-1": "239i 16 29 35 123 149 203 322 365 651 745 1503 2409 3436 3541", "structure_Å": "N1 0.00 0.00 1.88; H2 -0.53 -0.66 2.44; H3 -0.83 2.68 2.15; H4 0.66 0.55 2.43; Br5 -0.16 3.46 3.16; Si(s) 0.09 -0.07 0.16"}}, "notes_on_the_results": {"doubts": ["The minimum just before the top, with the reactants side by side, lies 0.19 eV below them apart, so the barrier from there is that much higher."]}, "run_times": ["a search for a fragment's poses with the learned potential PET-MAD (88 atoms): 139 s on 16 vCPUs (AMD EPYC).", "a search for a step's saddles with the learned potential PET-MAD (89 atoms): 1,854 s on 16 vCPUs (AMD EPYC).", "rev-vdW-DF2 search for a saddle and its ends in our DFT code, with the learned potential PET-MAD choosing the steps, 2 runs (89 atoms): 261 to 864 s each on 16 vCPUs (AMD EPYC).", "rev-vdW-DF2 relaxation of a slab in our DFT code (84 atoms): 23 s on 16 vCPUs (AMD EPYC).", "rev-vdW-DF2 single point on a slab in our DFT code, with a search for lower electronic states, 3 runs (84 to 89 atoms): 16 to 249 s each on 16 vCPUs (AMD EPYC).", "r²SCAN+rVV10 single point on a slab in our DFT code, with a search for lower electronic states, 2 runs (84 to 89 atoms): 92 to 164 s each on 16 vCPUs (AMD EPYC).", "optB88-vdW single point on a slab in our DFT code, with a search for lower electronic states, 2 runs (84 to 89 atoms): 29 to 63 s each on 16 vCPUs (AMD EPYC).", "RPBE single point on a slab in our DFT code, with a search for lower electronic states, 2 runs (84 to 89 atoms): 39 to 41 s each on 16 vCPUs (AMD EPYC).", "searches for saddles and their ends with a learned potential, and not DFT (89 atoms): 32 s on one shared H100.", "rev-vdW-DF2 force constants of an adsorbate by finite differences in our DFT code (89 atoms): 495 s on 16 vCPUs (AMD EPYC)."]}